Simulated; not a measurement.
{"formula": "BaSi7P10", "space_group": "P1", "property": "orbital make-up of the electronic states", "method": {"name": "r²SCAN, with Löwdin's projections of the states", "program": "our DFT code", "known_error": "In our tests on 61 crystals, our DFT code and VASP agreed within 0.05 eV on a centre and 1 point on a share nine times in ten, but another choice of orbitals often changes a share by 10 to 60% of itself, and typically moves a centre by 0.1 eV, or by 0.3 for an early metal's d and 0.7 for a metal's p."}, "notes": ["Our DFT code projects the states on free atoms' orbitals, made orthogonal by Löwdin's method, and our own script averages over energy, so counts and shares are approximate.", "A shell's centre is the mean energy of the middle 80% of its filled states, over all its element's atoms, and its marks are the means around their 10% and 90% points. Its count includes its share of the bonds, so a formally empty shell has one too.", "Energies are from the valence-band top, and states are counted down to −17 eV. A shell may have gaps between its marks, so its centre is a mean and needn't be a level. Weight in a distant band can pull a mark far out, and the centre too.", "The shares of the highest filled and the lowest empty state are means over any states that are degenerate with them. Those within 0.3 eV can differ, since a flatter band nearby can outweigh that state.", "The rest of the states lies in shells that aren't named, such as most elements' outer s, or in no orbital, as between the atoms. Most metals' empty p shells aren't projected on, so their neighbours' counts and shares take in part of that weight.", "The empty d shell of Ba is projected on for the shares, and not for the counts.", "The d shell of Ba is wide enough to take in part of the neighbours' states, so its weight in the filled states can be too high.", "These states are calculated without spin–orbit coupling, which would split Ba 5p."], "values": {"filled_shells": {"Ba 5p": {"electrons_per_atom": 6.0, "centre_eV": -13.07, "lower_mark_eV": -13.3, "upper_mark_eV": -12.4}, "Si 3p": {"electrons_per_atom": 2.5, "centre_eV": null, "lower_mark_eV": null, "upper_mark_eV": -2.0}, "P 3p": {"electrons_per_atom": 3.8, "centre_eV": -3.2, "lower_mark_eV": -7.5, "upper_mark_eV": -0.7}}, "shares_within_0.3_eV_of_the_valence_band_top_percent": {"P 3p": 80, "Si 3p": 6, "Ba 5d": 4, "the rest": 9}, "shares_within_0.3_eV_of_the_conduction_band_bottom_percent": {"Si 3p": 36, "P 3p": 19, "Ba 5d": 11, "the rest": 34}, "shares_of_the_highest_filled_state_percent": {"P 3p": 80, "Si 3p": 7, "Ba 5d": 2, "the rest": 11}, "shares_of_the_lowest_empty_state_percent": {"Si 3p": 39, "P 3p": 15, "Ba 5d": 14, "the rest": 31}}, "structure": {"cell": {"a": 6.217, "b": 8.159, "c": 8.205, "alpha": 106.81, "beta": 98.77, "gamma": 105.33}, "sites": [["Ba", "1a", -0.0025, 0.0012, 0.0006], ["Si", "1a", 0.0407, 0.825, 0.4482], ["Si", "1a", 0.2354, 0.586, 0.0877], ["Si", "1a", 0.4146, 0.2988, 0.7393], ["Si", "1a", 0.486, 0.6426, 0.5235], ["Si", "1a", 0.5692, 0.0114, 0.3635], ["Si", "1a", 0.665, 0.3833, 0.1721], ["Si", "1a", 0.9462, 0.4647, 0.6196], ["P", "1a", 0.1007, 0.3567, 0.818], ["P", "1a", 0.2089, 0.7265, 0.6458], ["P", "1a", 0.2783, 0.0919, 0.4573], ["P", "1a", 0.3527, 0.4328, 0.2534], ["P", "1a", 0.4492, 0.8454, 0.0838], ["P", "1a", 0.543, 0.1677, 0.9135], ["P", "1a", 0.6659, 0.5542, 0.7262], ["P", "1a", 0.7555, 0.9069, 0.5577], ["P", "1a", 0.8351, 0.2551, 0.3487], ["P", "1a", 0.9176, 0.6392, 0.1659]], "relaxed_in": "r²SCAN", "starting_structure": "a calculated one from the Open Quantum Materials Database"}, "ground_state": {"method": "r²SCAN", "program": "our DFT code", "energy_above_hull_meV_per_atom": 0, "magnetic_order": "none"}, "notes_on_the_results": {"notes": ["Part of Si 3p lies far down, among the s bands, which pull its lower mark down to −11.6 eV, and can pull its centre too, which comes out at −5.52 eV, so neither is given as a value.", "The highest energy at which Ba 5p holds most of the states is −12.87 eV, with no empty range between that and the next filled states.", "The remaining notes are on the crystal's structure and ground state.", "At its size, the gap in r²SCAN is typically 20 to 40% too narrow, by our tests, and can be under half the real one."]}, "run_times": {"this_property": ["Our DFT code, r²SCAN single point with density of states, 2 runs (18 atoms, 80 k-points, 640-point k-mesh for the density of states): 1.7 to 3.3 min each on 16 vCPUs (AMD EPYC).", "Of these, the runs added for the analysis of the shells used 28 vCPU-minutes.", "Of these, the runs added for the analysis of the band edges used 52 vCPU-minutes."]}}